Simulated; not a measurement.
{"material": "amorphous Si₅₀Al₃₂Hf₁₈ oxynitride with 50% N", "nominal_atomic_percent": {"Al": 12.94, "Hf": 7.28, "N": 29.77, "O": 29.77, "Si": 20.23}, "how_its_cells_were_made": "The learned potential PET-MAD-S 1.6 cooled 6 melts of about 99 atoms (starting temperature 3800 to 4200 K) at 83 to 92 K/ps, with its pressure corrected to DFT's, to 45% of their starting temperature, and then to 300 K in a few ps. VASP, in r²SCAN+rVV10 without spin, then relaxed each glass's atoms and volume at 0 K. Springs kept the hot anions from pairing. So fast a quench leaves more disorder than a real glass has, and the composition may really crystallise or unmix.", "cell": "Number 3 of 6. One cell's values scatter about the glass's.", "atoms_in_the_cell": {"Al": 13, "Hf": 7, "N": 29, "O": 28, "Si": 19}, "structure": {"method": "A learned potential's quench, last relaxed in r²SCAN+rVV10 by our DFT code.", "cubic_cell_side_angstrom": 10.448, "positions_angstrom": {"Al": [[4.55, 7.92, 2.04], [7.92, 2.58, 9.55], [1.51, 7.73, 1.64], [5.63, 1.61, 5.94], [8.05, 4.41, 1.72], [10.43, 0.5, 4.32], [5.16, 4.22, 6.07], [4.97, 9.07, 5.24], [0.59, 5.25, 7.96], [3.2, 4.39, 8.8], [1.35, 7.08, 5.08], [2.0, 3.41, 2.69], [7.81, 5.43, 8.55]], "Hf": [[8.1, 9.74, 1.63], [0.38, 4.21, 0.48], [2.69, 1.53, 4.98], [0.54, 9.88, 9.8], [2.33, 0.68, 1.72], [5.15, 1.15, 3.01], [9.66, 1.05, 7.28]], "N": [[9.02, 2.82, 5.41], [4.15, 10.12, 1.87], [1.91, 4.89, 1.64], [2.9, 6.17, 5.26], [4.33, 6.0, 2.49], [2.28, 6.27, 8.23], [4.4, 8.06, 3.89], [6.45, 3.07, 6.62], [8.81, 7.8, 6.02], [9.54, 5.61, 9.22], [9.16, 1.2, 3.08], [0.84, 2.39, 1.57], [1.26, 8.64, 6.12], [0.6, 7.5, 10.43], [3.08, 7.26, 0.65], [4.2, 4.78, 10.3], [3.4, 2.2, 2.92], [9.34, 5.91, 1.56], [0.74, 1.44, 5.82], [6.59, 0.69, 1.56], [8.14, 5.19, 6.78], [8.67, 8.38, 3.19], [9.28, 10.12, 5.47], [8.87, 3.05, 0.64], [6.49, 6.39, 9.37], [9.86, 9.6, 8.08], [2.22, 8.91, 8.85], [9.51, 0.29, 0.56], [6.04, 8.55, 0.86]], "O": [[5.72, 0.23, 7.03], [1.35, 3.41, 4.34], [1.33, 9.44, 1.41], [3.89, 8.2, 6.78], [0.76, 1.31, 8.56], [0.24, 6.14, 6.23], [8.42, 8.01, 0.06], [2.44, 0.79, 10.11], [1.6, 0.31, 3.65], [6.78, 8.93, 8.67], [0.65, 3.85, 6.91], [5.13, 0.21, 9.66], [9.09, 5.84, 4.22], [7.52, 1.0, 8.87], [0.72, 7.22, 3.27], [6.83, 3.97, 9.3], [4.3, 5.14, 7.37], [5.42, 5.53, 4.97], [4.43, 0.33, 4.84], [4.18, 2.75, 5.6], [6.54, 4.96, 1.22], [6.71, 1.54, 4.41], [8.83, 2.87, 8.0], [2.84, 0.35, 7.21], [1.42, 4.22, 9.31], [7.77, 3.6, 3.2], [6.67, 9.2, 4.95], [3.26, 2.68, 8.31]], "Si": [[10.03, 8.9, 6.56], [9.69, 1.73, 1.47], [2.42, 1.36, 8.57], [9.48, 6.86, 3.02], [0.32, 3.07, 5.57], [4.29, 6.37, 4.13], [9.54, 6.76, 0.01], [5.41, 10.17, 0.74], [8.14, 2.28, 3.99], [3.41, 5.58, 1.18], [6.81, 7.91, 9.93], [5.88, 5.03, 10.23], [2.16, 7.42, 9.57], [9.08, 6.17, 5.83], [2.49, 9.14, 7.23], [3.37, 6.44, 6.86], [8.21, 8.88, 4.83], [8.02, 3.52, 6.64], [6.29, 0.02, 8.51]]}}, "density": {"method": "The volume that VASP's r²SCAN+rVV10 gave after the learned potential's quench.", "known_error": "It was 4% from the measured density (root mean square) in 45 oxide glasses and dense films.", "g_per_cm3": 4.35}, "thermal_conductivity": {"method": "Calculated by the harmonic theory of Allen and Feldman, in r²SCAN+rVV10 without spin, by our plane-wave PAW DFT code. That relaxed the cell's atoms again at its volume, to 0.003 eV/Å, and found its force constants by perturbation theory, at 500 eV and Γ. They were interpolated to 4×4×4 wavevectors, with the long-ranged forces of the Born charges. A mode's diffusivity sums its couplings to the others by the heat flux, and we gave that sum's delta function a Gaussian's standard deviation of 1.6 meV, which is four spacings of the lower half of the modes. The modes have Bose–Einstein statistics, and the structure is frozen at every temperature. Anharmonicity, the long free paths of sound waves, any electrons' heat and a film's interfaces are left out.", "known_error": "It usually reads low, and it failed its check on films. For about 55 bulk oxide glasses at room temperature, it gave a median 0.8 of the measured value, and 0.65 to 1.1 for eight in ten. About a quarter of those were measured as diffusivities, which we multiplied by our own heat capacities. For 19 oxide and nitride films the median was 0.8 too, but that range was 0.5 to 1.6, and it predicted the changes between one laboratory's films no better than assuming none. In–Zn and In–Ga–Zn oxides read 0.45 to 0.75, and no oxide of Hf or Zr could be checked. Other temperatures are nearly unchecked, and the cold values can be much lower still, as Si₃N₄'s was at 100 K.", "at_300_k_w_per_m_k": 0.921, "along_x_y_and_z_at_300_k_w_per_m_k": [0.849, 0.895, 1.02], "by_temperature_w_per_m_k": {"100 K": 0.366, "150 K": 0.565, "200 K": 0.719, "250 K": 0.834, "300 K": 0.921, "400 K": 1.04, "500 K": 1.11, "600 K": 1.15}}, "dielectric_response": {"method": "Perturbation theory in r²SCAN+rVV10 by our DFT code, on a shifted 2×2×2 mesh, with the ions' part from the harmonic modes at Γ. One soft mode can dominate that part in a cell.", "known_error": "These weren't themselves checked against measurements. In 356 oxide cells both constants were a median 2% above those of a method in VASP, whose static constant erred by about 25% against measured oxides. That one was 1.6 to 1.8 times too high for five of nine films with much La or Zr, and only 0.4 to 0.6 of the four highest measured constants, those of Nb₂O₅, SrTa₂O₆, LaLuO₃ and a bismuth borate.", "electronic_dielectric_constant": 3.75, "static_dielectric_constant": 9.92, "mean_born_charges_e": {"Al": 2.85, "Hf": 4.41, "N": -2.44, "O": -2.02, "Si": 3.13}}, "run_times": ["r²SCAN+rVV10 relaxation, perturbation theory with a field and Allen–Feldman sums in our DFT code (96 atoms): 304 s on 16 vCPUs (AMD EPYC)."]}